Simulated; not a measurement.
{"formula": "Li3Cu4Ga2", "space_group": "P-3m1", "property": "electric field gradients and quadrupole couplings", "method": {"name": "r²SCAN", "program": "dft", "known_error": "In our tests on 74 crystals, 83 quadrupole couplings of various elements lay typically 10% from the measured ones, and within 25% four times in five, though small ones can be far off."}, "caution": "Some of these results are doubtful; see the notes after them.", "values": {"sites": null}, "structure": {"cell": {"a": 4.119, "c": 7.686}, "sites": [["Li", "1a", 0, 0, 0], ["Li", "2d", "1/3", "2/3", 0.4397], ["Cu", "2c", 0, 0, 0.3296], ["Cu", "2d", "1/3", "2/3", 0.1123], ["Ga", "2d", "1/3", "2/3", 0.7845]], "relaxed_in": "r²SCAN", "starting_structure": "a calculated one from the Alexandria database"}, "ground_state": {"method": "r²SCAN", "program": "dft", "energy_above_hull_meV_per_atom": 24, "magnetic_order": "none"}, "notes_on_the_results": {"notes": ["The gradients are for atoms at rest. Vzz is the tensor's principal value of largest size, in 10²¹ V/m², and η its asymmetry. C_Q is the size of eQVzz/h, for ⁶³Cu, which has spin 3/2 and Q = −220 mb (Stone, IAEA, INDC(NDS)-0833, 2021). A site's number counts its element's sites in the structure's order. None is given as a value, since a gradient at Cu didn't settle.", "At Cu1, Vzz = −1.58 along c (along its bonds to Cu and Li) and η = 0, so ⁶³Cu has C_Q = 8.43 MHz and its NQR line at 4.22 MHz. A coarser mesh of k-points changes it by 7%.", "The gradient at Cu2 didn't settle, since its Vzz of about +0.24 changes by 0.10 on a coarser mesh of k-points.", "By Löwdin's projections, Cu1's d orbitals hold 9.78 electrons, and dxy + dx²−y² − (dxz + dyz)/2 − dz² is −0.03, with z along the axis of Vzz. These counts move charge from anions to cations, so they compare only between sites with like neighbours, and to about 0.03 electron. A positive imbalance makes Vzz more positive, but uneven p orbitals, which aren't counted, often outweigh it.", "Vzz at other sites: Li1 +0.01, Li2 −0.02, Ga +1.71.", "At another element's site that isn't called unsure, a coarser mesh of k-points may change the gradient by up to a quarter, or by 0.04 × 10²¹ V/m² where it is small."]}, "run_times": {"this_property": ["r²SCAN single point with electric field gradients, 2 runs (9 atoms): 10 s (1,944 k-points) and 31 s (4,400 k-points) on 16 vCPUs (Intel Xeon).", "r²SCAN single point (9 atoms, 972 k-points): 41 s on 4 vCPUs (Intel Xeon).", "Together these used 14 vCPU-minutes."]}}